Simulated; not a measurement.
{"formula": "Ac2MgCoO6", "space_group": "Fm-3m", "property": "magnetic ground state among collinear orders", "method": {"name": "r²SCAN+U (U = 2.3 eV on Co)", "program": "dft", "known_error": "On oxides and halides with a U in our tests, it told rightly whether a magnet has a net moment or is an antiferromagnet in 158 of 184, missed measured ordered moments by 0.3 μB on average, and gave an order to 10 of 11 that really have none."}, "notes": ["The moments are spins alone, and a site's is that within a sphere whose radius is about 0.4 of its atom's shortest bond.", "The values with spin–orbit coupling rest on a further run, with no atom moved and the spins started along c. All the others leave it out.", "In our tests on oxides, the gap in r²SCAN with a U missed measured ones by 0.5 eV on average, and was about as often too wide as too narrow.", "With spin–orbit coupling a gap in r²SCAN+U is usually too narrow, so it needn't be nearer the real one than the gap without."], "caution": "Some of these results are doubtful; see the notes after them.", "values": {"magnetic_order": "antiferromagnetic", "kind_of_order_is_decided_in_this_method": true, "net_moment_μB_per_formula_unit": 0.0, "site_moments_μB": {"Co": [0.98, -0.98]}, "with_spin_orbit": {"sizes_of_spin_moments_μB": {"Co": 0.98}}, "without_it_on_the_same_k_points": {"sizes_of_spin_moments_μB": {"Co": 0.98}}, "list_of_orders": [{"order": "the ground state's order (spins opposed in half of the Co–Co pairs at 5.53 Å)", "energy_meV_per_magnetic_atom": -1.3}, {"order": "spins opposed in 2/3 of the Co–Co pairs at 5.53 Å", "energy_meV_per_magnetic_atom": -1.2}, {"order": "parallel spins", "energy_meV_per_magnetic_atom": 0}, {"order": "no moments", "energy_meV_per_magnetic_atom": 624}]}, "structure": {"cell": {"a": 7.825}, "sites": [["Mg", "4a", 0, 0, 0], ["Co", "4b", 0.5, 0.5, 0.5], ["Ac", "8c", 0.25, 0.25, 0.25], ["O", "24e", 0.2597, 0, 0]], "relaxed_in": "r²SCAN+U (U = 2.3 eV on Co)", "starting_structure": "a calculated one from the Alexandria database"}, "ground_state": {"method": "r²SCAN+U", "program": "dft", "energy_above_hull_meV_per_atom": 0}, "notes_on_the_results": {"notes": ["By their coarse meshes of k-points, the list's energies can be several meV off.", "Spins are opposed in half of the Co–Co pairs at 5.53 Å and in all at 7.83 Å. The spins form alternating (111) layers, 4.5 Å apart.", "This is the lowest state found from seven collinear starts. The list's distances and energies, per Co, are from rougher runs with fewer k-points, on the structure relaxed from parallel spins. With the full k-points, and relaxed only where that promised a gain, this state lies 1.2 meV per Co below parallel spins. Relaxing this order promised next to no gain, so its structure is the one to which the parallel start relaxed. In the list, the state at +624 is a metal.", "The electrons with a U may settle in several states, and this is the lowest that a search found in this cell. The orbitals with a U have less symmetry than the starting structure, and the atoms were free to follow. A run that starts from free atoms' orbitals, with high parallel spins, ends instead in another insulating state with moments of 3.3 μB. That lies 141 meV per atom above the lowest state that a search of the orbitals finds, with both on a starting guess that a learned potential had relaxed and DFT hadn't."]}}